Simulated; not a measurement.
{"defect": "interstitial H", "place": "3.6 Å into the amorphous Al₂O₃ from interface 1, orthorhombic HfO₂(100) under amorphous Al₂O₃", "stack": "orthorhombic HfO₂(100) on amorphous Al₂O₃", "series": ["interstitial H beside site 243 in a stack of orthorhombic Hf₀.₅Zr₀.₅O₂(100) on amorphous Al₂O₃, and in stacks of the same bonding, by the share of Zr among Hf and Zr", "interstitial H in a stack of orthorhombic HfO₂(100) on amorphous Al₂O₃, by its depth at interface 1, orthorhombic HfO₂(100) under amorphous Al₂O₃"], "model": "The clean cell has 285 atoms and is 11.3 × 11.3 Å in the plane. It repeats 13 Å of orthorhombic HfO₂ and 11 Å of amorphous Al₂O₃, with no vacuum. The periodic stack has 13 Å of orthorhombic HfO₂(100), at its own lattice, and 11 Å of amorphous Al₂O₃, with two abrupt interfaces and no hydrogen. The crystal's longest axis is normal to the interfaces, so it is polarised along them, and not across them. The glass was melted and quenched between the crystal's faces, with springs to keep the crystal whole, on the learned potential NEP89, and then annealed on the learned potential PET-MAD, while a restraint kept the layers from polarising along the normal. This one was chosen from 8 that r²SCAN relaxed, by their energies, gaps, built-in fields and odd coordinations. r²SCAN aged it by keeping whichever of 280 local disturbances lowered it, and relaxed its atoms and its period. It is one model of many possible local structures.", "method": "Plane-wave PAW DFT in our DFT code, with waves that fade out about a cutoff of 510 eV and end at 561, the one k-point (¼, ¼, ¼) and 0.01 eV of Gaussian smearing. The meta-GGA r²SCAN and the screened hybrid HSE06 each relaxed all the atoms, at a fixed lattice. The learned potential PET-MAD, which knows no charge, relaxed 70 starts near this site and proposed 32 forms. Rough neutral single points, and then the relaxed states' orbitals, suggested which charges could be stable with the Fermi level between about 0.2 and 6.1 eV on HSE06's scale below. No charge past ±4 was tried, nor past ±2 in a cell that differs from the clean one only by an O atom or an added H. r²SCAN relaxed the likeliest forms, and some that were built by rule, with the charge +1, 0 or −1. In each charge that it held, it also relaxed any new form among the lowest two that another learned potential found from those forms and 32 or more distortions. That search had two rounds, whose starts and forms are counted together, repeats included. The second had more and other distortions, and handed up to twice as many forms to r²SCAN. HSE06 relaxed the lowest of them and further starts, with the charge +1, 0 or −1. Each charge's lowest state was then solved again, in every functional, with a free spin and a search for lower electronic states. A charge counts only if it stays at the defect. Its periodic images are removed by this study's own solution of Komsa and Pasquarello's model, with a Gaussian charge and a fitted dipole between layers of calculated permittivity, lined up at the far atoms. As a check, HSE06 relaxed each state again in a cell of twice the area, without that search. A layer's band edges are calculated apart, in the same functional on a k-mesh, and lined up by the potential at its inner atoms. They are the bulk material's, and lack a thin layer's confinement, though a monolayer's are those of the lone sheet. A crystal's have r²SCAN's shift from spin–orbit coupling, which nothing else has, and a glass's lie in the tails of its bands. No energy has vibrations or temperature.", "known_errors": "Against 10 measured levels of dangling bonds at Si and SiC under SiO₂, HSE06 was 0.58 eV off on average (28% of the gap). That failed our check, as it did no better between like cases than predicting no change. On Si its +1/0 levels were on average 0.31 eV too low (28%), and its 0/−1 levels 0.13 eV too high (12%). On SiC those of a C adatom over a second-layer C, which may not be the measured centre, were 2.01 eV too high (62%). Against 46 measured levels of main-group defects in bulk crystals, placed in the middle of such stacks' channels, HSE06 gave a value for 43, and was 0.13 eV off on average (7% of the gap). That missed our marks, but beat predicting no change between like cases. Against 24 measured levels of transition metals placed likewise, HSE06 was 0.18 eV off on average (13% of the gap). That passed our check. Against 9 measured levels in insulators, which are less surely assigned, HSE06 gave a value for 7, and was 0.54 eV off on average (8% of the insulator's calculated gap), mostly too low. That missed our marks, but beat predicting no change between like cases. Against 36 measured valence offsets at insulators, HSE06 was 0.73 eV off on average (36% of their size), mostly too low. That missed our marks, but beat predicting no change between like cases. HSE06's isotropic hyperfine couplings were a median of 22% from 9 measured ones. That missed our marks, but beat predicting no change between like cases. This stack's HSE06 barrier for electrons from orthorhombic HfO₂ into amorphous Al₂O₃, as a mean over its interfaces, is 0.45 eV (164%) under the difference of their measured barriers on Si, and has the opposite sign, so which side's band edge is the higher is probably wrong here. A 4×4 k-mesh moved r²SCAN's formation energies of seven defects by up to 0.03 eV (about 1%) in a stack on Si that is 12 Å wide, and a Si vacancy's by 0.18 eV (about 5%) in one of 11 Å. The search for forms had one round unless the method says two, and it can miss a lower one, above all in a glass. After one round, a harder search put some charge over 0.1 eV lower in r²SCAN in 18 of 70 random defects, by 0.55 eV on average (19% of those formation energies) and up to 1.3. After two, a third round did so in 8 of 50 others, by 0.47 eV on average (23% of those formation energies) and up to 1.0. A state with fewer than two unpaired electrons had our DFT code's light search for lower electronic states, and its standard one lowered none of 180 such states. In 139 defects, VASP's r²SCAN levels on the same structures differed by 0.02 eV on average (0.8% of the first layer's HSE06 gap).", "notes": ["In HSE06 these atoms have left their sites in the clean stack, by up to 1.8 Å: in charge +1, Al172. The energies and levels of such a charge include that rearrangement.", "In HSE06 the valence band of amorphous Al₂O₃ reaches into the gap of orthorhombic HfO₂, to 0.44 eV, so a level or a Fermi level under that lies in that band.", "In HSE06 the conduction band of amorphous Al₂O₃ reaches into the gap of orthorhombic HfO₂, to 5.87 eV, so a level or a Fermi level over that lies in that band."], "conventions": "Edges, levels and orbitals count from each functional's own valence edge of orthorhombic HfO₂, where that layer comes nearest to the defect. A formation energy has the Fermi level there, and exchanges atoms with H₂ molecules. Atoms keep their numbers in the clean stack. The near atoms' places count from the defect's centre, with z across the layers. Each is at its periodic image nearest that, so a bond may cross the cell's edge. An IAO charge is an atom's charge in our DFT code's intrinsic atomic orbitals. A distortion includes any shift of whole layers against each other, which so small a cell can exaggerate.", "band_edges_eV": {"HSE06": {"orthorhombic HfO₂": {"valence": 0.0, "conduction": 6.03}, "amorphous Al₂O₃": {"valence": 0.44, "conduction": 5.87}}, "HISS": {"orthorhombic HfO₂": {"valence": 0.0, "conduction": 6.91}, "amorphous Al₂O₃": {"valence": 0.44, "conduction": 6.95}}, "TASK": {"orthorhombic HfO₂": {"valence": 0.0, "conduction": 5.81}, "amorphous Al₂O₃": {"valence": 0.54, "conduction": 6.66}}, "r²SCAN": {"orthorhombic HfO₂": {"valence": 0.0, "conduction": 4.89}, "amorphous Al₂O₃": {"valence": 0.49, "conduction": 4.87}}, "G₀W₀ from HSE06, in the bulk crystal, on HSE06's scale, with no like correction to the defect's levels": {"known_error": "G₀W₀'s edges aren't shown to be better than the hybrids'. It has no vertex terms or vibrations, its gap of Si is 1.41 eV, or 26% over the 1.12 measured at room temperature, and a start from r²SCAN made seven crystals' gaps 6 to 15% narrower.", "orthorhombic HfO₂": {"valence": -0.82, "conduction": 6.08}}}, "lowest held charges as the Fermi level rises through the gap of orthorhombic HfO₂": {"HSE06": ["+1", "−1"], "HISS": ["+1", "−1"], "TASK": ["+1", "−1"], "r²SCAN": ["+1", "−1"]}, "charge_transition_levels": [{"charges": "+1/0", "eV": {"HSE06": 5.65, "HISS": 6.33, "TASK": 5.14, "r²SCAN": 4.63}, "against orthorhombic HfO₂": {"in the gap": ["HSE06", "HISS", "TASK", "r²SCAN"]}, "in_HSE06": {"both_charges_can_be_the_lowest": false, "mass_weighted_distortion_angstrom_root_u": 12.1, "note": "The two charges differ in their bonds, so the distortion and any relaxation energy include that rebonding, which may have a barrier.", "from the edges of orthorhombic HfO₂, eV": {"over_valence": 5.65, "under_conduction": 0.38}, "from the edges of amorphous Al₂O₃, eV": {"over_valence": 5.21, "under_conduction": 0.22}, "at the fixed atoms of charge 0": {"vertical_level_eV": 0.55, "relaxation_energy_eV": 5.1}, "eV in a cell of twice the area": 5.65}}, {"charges": "+1/−1", "eV": {"HSE06": 4.02, "HISS": 4.68, "TASK": 3.35, "r²SCAN": 3.14}, "against orthorhombic HfO₂": {"in the gap": ["HSE06", "HISS", "TASK", "r²SCAN"]}, "in_HSE06": {"both_charges_can_be_the_lowest": true, "mass_weighted_distortion_angstrom_root_u": 12.9, "note": "The two charges differ in their bonds, so the distortion and any relaxation energy include that rebonding, which may have a barrier.", "from the edges of orthorhombic HfO₂, eV": {"over_valence": 4.02, "under_conduction": 2.01}, "from the edges of amorphous Al₂O₃, eV": {"over_valence": 3.58, "under_conduction": 1.86}, "eV in a cell of twice the area": 4.06}}, {"charges": "0/−1", "eV": {"HSE06": 2.39, "HISS": 3.03, "TASK": 1.56, "r²SCAN": 1.65}, "against orthorhombic HfO₂": {"in the gap": ["HSE06", "HISS", "TASK", "r²SCAN"]}, "in_HSE06": {"both_charges_can_be_the_lowest": false, "mass_weighted_distortion_angstrom_root_u": 5.8, "note": "The two charges differ in their bonds, so the distortion and any relaxation energy include that rebonding, which may have a barrier.", "from the edges of orthorhombic HfO₂, eV": {"over_valence": 2.39, "under_conduction": 3.65}, "from the edges of amorphous Al₂O₃, eV": {"over_valence": 1.95, "under_conduction": 3.49}, "at the fixed atoms of charge 0": {"vertical_level_eV": 5.16, "relaxation_energy_eV": 2.77}, "at the fixed atoms of charge −1": {"vertical_level_eV": 0.41, "relaxation_energy_eV": 1.98}, "eV in a cell of twice the area": 2.47}}], "U = E(q+1) + E(q−1) − 2E(q), in eV, by q": {"0": {"HSE06": -3.26, "HISS": -3.29, "TASK": -3.59, "r²SCAN": -2.98}}, "charge_states": [{"charge": "+1", "formation_energy_eV": {"HSE06": -3.1, "HISS": -3.71, "r²SCAN": -2.21}, "in_HSE06": {"net_spin_moment_mu_B": 0, "atoms": [{"atom": "H286", "bonds_angstrom": {"O228": 0.986}, "iao_charge": 0.39}, {"atom": "Al172", "bonds_angstrom": {"O223": 1.755, "O274": 1.795, "O261": 1.861, "O122": 1.88, "O235": 2.044}, "iao_charge": 1.23, "iao_charge_in_the_clean_stack": 1.34}, {"atom": "O217", "bonds_angstrom": {"Al197": 1.757, "Al200": 1.815, "Al195": 2.129}, "bond_angles_degrees": [86.4, 91.9, 147.2], "iao_charge": -0.91, "iao_charge_in_the_clean_stack": -0.89}, {"atom": "O228", "bonds_angstrom": {"H286": 0.986, "Al192": 1.805, "Al152": 1.978}, "bond_angles_degrees": [99.8, 120.7, 122.6], "iao_charge": -0.79, "iao_charge_in_the_clean_stack": -0.89}], "new_bonds_angstrom": {"O122–Al172": 1.88, "Al172–O235": 2.04, "Al172–O274": 1.8, "Al195–O217": 2.13, "O228–H286": 0.99}, "broken_bonds_angstrom": {"Al172–O217": 3.82, "Al172–O228": 3.04}, "largest_move_of_a_host_atom_angstrom": {"within 5 Å": 1.82, "beyond": 0.27}, "included_correction_for_periodic_images_eV": -0.03, "near_atoms_angstrom": {"O243": [-0.68, -0.05, 1.67], "H286": [-1.68, 0.41, -0.95], "O228": [-2.09, -0.47, -0.78], "Al185": [0.53, -1.33, 1.93], "O242": [1.03, 1.94, 1.13], "O241": [1.47, -1.93, 0.53], "O217": [-1.23, 2.06, -1.08], "O146": [1.91, 1.17, -1.41], "Al152": [-2.48, -0.28, 1.15], "O223": [0.75, -0.96, -2.48], "Al197": [0.01, 2.77, -0.06], "Al196": [1.33, -2.21, -1.3], "Al175": [2.51, 1.42, 0.25], "Al201": [0.37, 1.14, 2.65], "O230": [-2.01, -2.1, 1.35], "O244": [1.54, -0.2, 2.82], "Al172": [-0.72, -0.89, -3.45], "O261": [-1.29, 0.87, -3.64], "Al192": [-3.29, -1.23, -1.89], "Al195": [-2.64, 3.05, 0.17], "Al200": [-2.29, 2.24, -2.54], "O274": [-2.43, -1.41, -3.5], "O235": [-0.48, -2.86, -3.95], "O122": [0.08, -0.66, -5.14]}}, "change of HSE06's formation energy in a cell of twice the area, eV": 0.0, "higher_forms_without_the_electronic_search": {"HSE06": [{"eV_higher": 0.13, "net_spin_moment_mu_B": 0, "new_bonds_angstrom": {"Al172–O274": 1.82, "O217–H286": 0.99}, "broken_bonds_angstrom": {"Al172–O217": 2.94}}], "r²SCAN": [{"eV_higher": 0.11, "net_spin_moment_mu_B": 0, "new_bonds_angstrom": {"Al172–O274": 1.82, "O217–H286": 0.99}, "broken_bonds_angstrom": {"Al172–O217": 2.92}}, {"eV_higher": 0.21, "net_spin_moment_mu_B": 0, "new_bonds_angstrom": {"Hf50–O223": 2.52, "O122–Al172": 2.12, "Al172–O274": 1.83, "Al192–O253": 2.26, "Al195–O217": 2.09, "O228–H286": 0.99}, "broken_bonds_angstrom": {"Al152–O228": 2.83, "Al172–O217": 3.54}}, {"eV_higher": 0.28, "net_spin_moment_mu_B": 0, "new_bonds_angstrom": {"Al201–O284": 2.17, "O243–H286": 0.97}, "broken_bonds_angstrom": {"Al201–O243": 2.71}}, {"eV_higher": 0.67, "net_spin_moment_mu_B": 0, "new_bonds_angstrom": {"O131–Al165": 2.17, "Al172–O274": 1.85, "Al195–O217": 2.06, "O212–H286": 1.0}, "broken_bonds_angstrom": {"O149–Al180": 2.7, "Al172–O217": 2.94}}]}}, {"charge": "0", "formation_energy_eV": {"HSE06": 2.55, "HISS": 2.62, "r²SCAN": 2.42}, "in_HSE06": {"net_spin_moment_mu_B": 1, "atoms": [{"atom": "H286", "bonds_angstrom": {}, "iao_charge": 0.04}], "largest_move_of_a_host_atom_angstrom": {"within 5 Å": 0.11, "beyond": 0.07}, "hirshfeld_spins": {"H286": 0.4, "O243": 0.19, "Al172": 0.11}, "hyperfine_couplings_MHz": [{"atom": "H286", "isotope": "H-1", "isotropic": 1065.0, "principal_values": [1057.1, 1061.9, 1076.0]}, {"atom": "O243", "isotope": "O-17", "isotropic": -110.8, "principal_values": [-175.8, -78.5, -78.2]}, {"atom": "O228", "isotope": "O-17", "isotropic": -22.8, "principal_values": [-33.3, -17.6, -17.6]}, {"atom": "O223", "isotope": "O-17", "isotropic": -16.6, "principal_values": [-31.8, -9.0, -9.0]}], "localised_orbitals": [{"eV": 1.28, "spin": "up", "filling": 1.0, "share_on_the_near_atoms": 0.93, "largest_shares": {"H286": 0.43, "O243": 0.25}}, {"eV": 4.7, "spin": "down", "filling": 0.0, "share_on_the_near_atoms": 0.9, "largest_shares": {"H286": 0.48, "O243": 0.15}}], "included_correction_for_periodic_images_eV": 0.0, "near_atoms_angstrom": {"H286": [0.0, 0.0, 0.0], "O243": [-0.65, -0.05, 1.57], "Al172": [-0.73, 0.16, -1.87], "O228": [-2.08, -0.6, -0.96], "Al185": [0.56, -1.37, 1.92], "O217": [-0.97, 1.89, -1.28], "O242": [1.04, 1.97, 1.13], "O241": [1.49, -2.0, 0.54], "O223": [0.66, -0.87, -2.32], "O146": [1.88, 1.21, -1.41], "Al152": [-2.45, -0.33, 0.97], "Al197": [0.04, 2.77, -0.1], "Al196": [1.3, -2.24, -1.3], "Al175": [2.52, 1.42, 0.25], "Al201": [0.39, 1.15, 2.64], "O230": [-1.98, -2.12, 1.3], "O244": [1.53, -0.21, 2.81]}}, "change of HSE06's formation energy in a cell of twice the area, eV": 0.0}, {"charge": "−1", "formation_energy_eV": {"HSE06": 4.93, "HISS": 5.65, "r²SCAN": 4.07}, "in_HSE06": {"net_spin_moment_mu_B": 0, "atoms": [{"atom": "H286", "bonds_angstrom": {"Al171": 1.577, "Al185": 1.662}, "bond_angles_degrees": [144.4], "iao_charge": -0.29}], "new_bonds_angstrom": {"Al171–H286": 1.58, "Al184–O230": 2.15, "Al185–H286": 1.66}, "largest_move_of_a_host_atom_angstrom": {"within 5 Å": 0.6, "beyond": 0.19}, "localised_orbitals": [{"eV": 0.88, "spin": "both", "filling": 1.0, "share_on_the_near_atoms": 0.81, "largest_shares": {"H286": 0.31, "O243": 0.12, "O230": 0.11, "O236": 0.08}}], "included_correction_for_periodic_images_eV": 0.08, "near_atoms_angstrom": {"O243": [-0.77, -0.1, 1.62], "Al172": [-0.75, 0.15, -1.91], "H286": [-0.43, -2.0, 0.46], "Al185": [0.48, -1.45, 1.73], "O228": [-2.06, -0.55, -0.94], "O223": [0.68, -0.87, -2.15], "O242": [1.02, 1.9, 1.12], "O217": [-0.91, 1.86, -1.28], "O146": [1.94, 1.21, -1.4], "Al152": [-2.52, -0.26, 1.02], "O241": [1.73, -2.08, 0.53], "Al197": [0.06, 2.76, -0.08], "Al201": [0.32, 1.04, 2.61], "Al175": [2.55, 1.42, 0.27], "Al196": [1.34, -2.32, -1.25], "O244": [1.48, -0.3, 2.72], "Al171": [-1.52, -3.06, 0.02], "O230": [-2.57, -2.12, 1.36]}}, "change of HSE06's formation energy in a cell of twice the area, eV": 0.08, "higher_forms_without_the_electronic_search": {"HSE06": [{"eV_higher": 0.09, "net_spin_moment_mu_B": 0, "new_bonds_angstrom": {"Hf50–O223": 2.3, "Al172–H286": 1.7, "Al196–H286": 1.86}}], "r²SCAN": [{"eV_higher": 0.12, "net_spin_moment_mu_B": 0, "new_bonds_angstrom": {"Hf50–O223": 2.3, "Al172–H286": 1.7, "Al196–H286": 1.86}}, {"eV_higher": 0.77, "net_spin_moment_mu_B": 0, "new_bonds_angstrom": {"Hf5–O276": 2.41, "Al175–H286": 1.83, "Al185–H286": 1.9}, "broken_bonds_angstrom": {"O149–Al161": 2.47, "Al168–O276": 2.74}}, {"eV_higher": 0.82, "net_spin_moment_mu_B": 0, "new_bonds_angstrom": {"Al165–O236": 1.88, "Al171–H286": 1.61, "Al177–O267": 2.1, "Al184–O230": 2.12, "Al185–H286": 1.76}, "broken_bonds_angstrom": {"Hf50–O140": 3.19, "Al187–O219": 2.45, "Al196–O236": 3.08}}, {"eV_higher": 1.02, "net_spin_moment_mu_B": 0, "new_bonds_angstrom": {"Al195–H286": 1.75, "Al197–H286": 1.7}}]}}], "agreement_of_the_functionals": {"formation_energies_of_one_sign": "3 of 3"}, "run_times": ["r²SCAN relaxation in our DFT code, 30 runs (285 to 286 atoms): 125 to 982 s each on 16 vCPUs (AMD EPYC, AMD EPYC 9755, Intel Xeon, Intel Xeon Platinum 8375C).", "search of the defect's forms with the learned potential PET-MAD, 2 runs (286 atoms): 427 to 446 s each on 16 vCPUs (AMD EPYC, Intel Xeon).", "r²SCAN single point with a search for lower states in our DFT code, 5 runs (285 to 286 atoms): 285 to 443 s each on 16 vCPUs (AMD EPYC, Intel Xeon).", "r²SCAN rough single points on the proposed forms in our DFT code, 8 runs (286 atoms): 169 to 512 s each on 16 vCPUs (AMD EPYC, Intel Xeon).", "relaxations with a learned potential, and not DFT, 6 runs (286 atoms): 11 to 21 s each on one shared H100.", "HSE06 relaxation in our DFT code, 6 runs (285 to 286 atoms): 415 to 2,554 s each on 32 vCPUs (AMD EPYC, Intel Xeon).", "HSE06 single point with a search for lower states in our DFT code (285 atoms): 61 s on one H200.", "HSE06 single point with a search for lower states in our DFT code, 6 runs (286 atoms): 54 to 178 s each on one H100.", "HISS single point with a search for lower states in our DFT code, 3 runs (286 atoms): 70 to 77 s each on one H100.", "HISS single point with a search for lower states in our DFT code (285 atoms): 80 s on one H200.", "TASK single point with a search for lower states in our DFT code, 3 runs (286 atoms): 18 to 20 s each on one H100.", "TASK single point with a search for lower states in our DFT code (285 atoms): 379 s on 16 vCPUs (AMD EPYC).", "r²SCAN relaxation in our DFT code (285 atoms): 15 s on one H100.", "HSE06 relaxation in our DFT code, 4 runs (570 to 571 atoms): 36 to 135 s each on one H100."]}